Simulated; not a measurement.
{"formula": "Sr4Ga2Bi5", "space_group": "P2/m", "property": "orbital make-up of the electronic states", "method": {"name": "r²SCAN+rVV10, with Löwdin's projections of the states", "program": "our DFT code", "known_error": "In our tests on 61 crystals, our DFT code and VASP agreed within 0.05 eV on a centre and 1 point on a share nine times in ten, but another choice of orbitals often changes a share by 10 to 60% of itself, and typically moves a centre by 0.1 eV, or by 0.3 for an early metal's d and 0.7 for a metal's p."}, "notes": ["Our DFT code projects the states on free atoms' orbitals, made orthogonal by Löwdin's method, and our own script averages over energy, so counts and shares are approximate.", "A shell's centre is the mean energy of the middle 80% of its filled states, over all its element's atoms, and its marks are the means around their 10% and 90% points. Its count includes its share of the bonds, so a formally empty shell has one too.", "Energies are from the Fermi level, and states are counted down to −17 eV. A shell may have gaps between its marks, so its centre is a mean and needn't be a level. Weight in a distant band can pull a mark far out, and the centre too.", "Densities of states are of both spins, and are converged to about 5%, except beside narrow peaks and in dips. Those at the Fermi level are averaged over about 0.1 eV, so beside a steep edge they take in its tail.", "The rest of the states lies in shells that aren't named, such as most elements' outer s, or in no orbital, as between the atoms. Most metals' empty p shells aren't projected on, so their neighbours' counts and shares take in part of that weight.", "The empty d shell of Sr is projected on for the shares, and not for the counts.", "The d shell of Sr is wide enough to take in part of the neighbours' states, so its weight at the Fermi level can be too high.", "These states are calculated without spin–orbit coupling, which would split Bi 6p."], "values": {"filled_shells": {"Ga 4s": {"electrons_per_atom": 1.3, "centre_eV": -6.51, "lower_mark_eV": -9.9, "upper_mark_eV": -2.9}, "Ga 4p": {"electrons_per_atom": 2.4, "centre_eV": null, "lower_mark_eV": null, "upper_mark_eV": -0.6}, "Bi 6s": {"electrons_per_atom": 1.8, "centre_eV": -10.83, "lower_mark_eV": -11.8, "upper_mark_eV": -6.9}, "Bi 6p": {"electrons_per_atom": 3.9, "centre_eV": -2.26, "lower_mark_eV": -4.5, "upper_mark_eV": -0.6}}, "states_at_the_fermi_level_per_eV_per_atom": 0.37, "mean_states_per_eV_per_atom_in_ranges_from_the_fermi_level": {"−1.5 to 0 eV": 0.5, "−0.3 to 0 eV": 0.41, "0 to 0.3 eV": 0.43, "0 to 1.5 eV": 0.39}, "shares_at_the_fermi_level_percent": {"Bi 6p": 55, "Sr 4d": 22, "Ga 4p": 13, "Bi 6s": 4, "Ga 4s": 3, "the rest": 4}, "states_at_the_fermi_level_per_eV_per_atom_of_its_element": {"Sr 4d": 0.22, "Ga 4s": 0.055, "Ga 4p": 0.26, "Bi 6s": 0.031, "Bi 6p": 0.44}}, "structure": {"cell": {"a": 7.956, "b": 4.666, "c": 9.75, "beta": 92.11}, "sites": [["Sr", "2m", 0.2317, 0, 0.6032], ["Sr", "2m", 0.2893, 0, 0.1231], ["Ga", "2n", 0.4357, 0.5, 0.3855], ["Bi", "1b", 0, 0.5, 0], ["Bi", "2n", 0.0923, 0.5, 0.3366], ["Bi", "2n", 0.3707, 0.5, 0.8456]], "relaxed_in": "r²SCAN+rVV10", "starting_structure": "a calculated one from the Alexandria database"}, "ground_state": {"method": "r²SCAN+rVV10", "program": "our DFT code", "energy_above_hull_meV_per_atom": 85, "magnetic_order": "none"}, "notes_on_the_results": {"notes": ["Part of Ga 4p lies far down, among the s bands, which pull its lower mark down to −9.1 eV, and can pull its centre too, which comes out at −2.81 eV, so neither is given as a value.", "Within 1.5 eV of the Fermi level the density of states, per eV and atom and averaged over about 0.1 eV, is highest (0.78) at the lower end of that range. Within 1.5 eV of the Fermi level it is lowest (0.29) at +1.00 eV."]}, "run_times": {"this_property": ["Our DFT code, r²SCAN+rVV10 single point with density of states, 2 runs (11 atoms, 160 k-points, 882-point k-mesh for the density of states): 61 to 92 s each on 16 vCPUs.", "Of these, the runs added for the analysis of the shells (methods run: r²SCAN+rVV10) used 25 vCPU-minutes.", "Of these, the runs added for the analysis of the Fermi level (methods run: r²SCAN+rVV10) used 16 vCPU-minutes.", "A calculation may also rest on runs that weren't added for it."]}}